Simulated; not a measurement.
{"formula": "LiPuIr", "space_group": "P4/nmm", "property": "plasma frequency and Fermi velocity", "method": {"name": "r²SCAN", "program": "The DFT code and BoltzTraP2 26.3.1", "known_error": "In our tests on 28 metals, its plasma frequencies missed the measured ones by 13% in the median and were mostly too high, most of all in the magnets Fe and FeSn, at 1.7 and 2.6 times the measured."}, "notes": ["BoltzTraP2 interpolated the bands from 1053 irreducible k-points. The sums over the Fermi surface are at 300 K, without spin–orbit coupling, averaged over magnetic domains. The plasma frequency is Drude's, unscreened. All electrons are taken to have one mean free path λ, which isn't calculated. Correlations that make electrons heavier are left out.", "In reality an actinide's 5f bands are much changed by spin–orbit coupling and by correlation, which are left out, so these figures are only a rough guide wherever those bands reach the Fermi level.", "These are the figures of the magnetic order that is given, and can change much with that order.", "The remaining notes are on the crystal's structure and ground state.", "A partly filled 5f shell has several states in r²SCAN, and a calculation can end in one that is up to 0.1 eV per atom above the lowest, with another gap and another ranking of the magnetic orders. In our tests, r²SCAN's volumes for metals with moments on plutonium ran from 6% too small to 10% too large.", "The ground state's moments on plutonium are the spins alone, without the orbital moments that spin–orbit coupling brings. The real moments on plutonium, and their order, may be quite different, and in many such metals they vanish.", "DFT can miss strong correlation in the 5f bands of plutonium, so the real states at the Fermi level may be quite different.", "r²SCAN can give a metal moments that are too large, or that the real one lacks, and can choose the wrong order."], "caution": "The crystal's structure or ground state is in some doubt; see the notes after the results.", "structure": {"origin_choice": 2, "cell": {"a": 3.892, "c": 7.567}, "sites": [["Li", "2a", 0.75, 0.25, 0], ["Pu", "2c", 0.25, 0.25, 0.3367], ["Ir", "2c", 0.25, 0.25, 0.7287]], "relaxed_in": "r²SCAN", "starting_structure": "a calculated one from the Alexandria database"}, "values": {"plasma_frequency_eV": 1.81, "rms_fermi_velocity_1e5_m_per_s": 1.72, "resistivity_times_mean_free_path_1e-16_ohm_m2": 28.2, "lowest_plasma_frequency_eV": 1.71, "highest_plasma_frequency_eV": 2.0, "resistivity_times_mean_free_path_along_best_axis_1e-16_ohm_m2": 25.2, "resistivity_times_mean_free_path_along_worst_axis_1e-16_ohm_m2": 30.0}, "ground_state": {"method": "r²SCAN", "program": "dft", "energy_above_hull_meV_per_atom": 0, "magnetic_order": "antiferromagnetic"}, "notes_on_the_results": {"notes": ["The plasma frequency is 1.71 eV in the ab plane and 2.00 along c, with a root mean square of 1.81. On their own k-mesh, these sums have 0.81 states per eV and atom at the Fermi level.", "The resistivity times λ is 30.0 × 10⁻¹⁶ Ω m² in the ab plane and 25.2 along c, with a harmonic mean of 28.2.", "The remaining notes are on the crystal's structure and ground state.", "A distortion to a lower symmetry strains the crystal by up to 0.5% and shifts atoms by up to 0.08 Å, which is averaged out in the structure that is given."]}, "run_times": {"this_property": ["r²SCAN single point with band energies, 9 runs (12 atoms, 392 k-points, spin-polarised): from 1.9 min (bands at 351 k-points) to 2.2 min (bands at 415 k-points) on 16 vCPUs (AMD EPYC), summing to 19 min.", "BoltzTraP2, band interpolation and Boltzmann transport, 4 runs (12 atoms, 20 bands): from 6 s (72 irreducible k-points) to 13 s (1,053 irreducible k-points) on 4 vCPUs, summing to 33 s.", "Together these used 5.0 vCPU-hours."]}}